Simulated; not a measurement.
{"formula": "Ca2RhIr3Sn4", "space_group": "P-4m2", "property": "Bader charges", "method": {"name": "r²SCAN, with Bader's analysis of the density", "program": "our DFT code", "known_error": "In our tests on over 100 crystals, our DFT code's and VASP's mean charges of an element differed by 0.01 e in the median, and by about 0.3 e at most, in perchlorates, where our DFT code's match a calculation with all the electrons."}, "notes": ["Sites are numbered by element in the order of the structure's list, and are given only where an element's atoms differ by 0.05 e or more.", "A Bader charge is not an oxidation state: in a salt it's usually smaller, and in an alloy it also counts how the atoms share the space.", "Our own script averages the atoms' charges, and gives any maximum of the density on a bond between two like atoms of a non-metal or metalloid to those atoms.", "Electrons between the atoms, as in an electride, count as an atom's unless the density has a maximum there.", "The values leave out spin–orbit coupling."], "structure": {"cell": {"a": 4.432, "c": 10.917}, "sites": [["Ca", "2g", 0, 0.5, 0.241], ["Rh", "1a", 0, 0, 0], ["Ir", "1b", 0.5, 0.5, 0], ["Ir", "2g", 0, 0.5, 0.6338], ["Sn", "1c", 0.5, 0.5, 0.5], ["Sn", "1d", 0, 0, 0.5], ["Sn", "2g", 0, 0.5, 0.8721]], "relaxed_in": "r²SCAN", "starting_structure": "a calculated one from the Alexandria database"}, "values": {"mean_charges_e": {"Ca": 1.47, "Rh": -0.71, "Ir": -1.42, "Sn": 0.5}, "charges_of_unlike_sites_e": {"Ir1": -1.14, "Ir2": -1.56, "Sn1": 0.6, "Sn2": 0.61, "Sn3": 0.4}, "mean_basin_volumes_Å3": {"Ca": 14.4, "Rh": 21.7, "Ir": 27.6, "Sn": 20.3}}, "ground_state": {"method": "r²SCAN", "program": "our DFT code", "energy_above_hull_meV_per_atom": 21, "magnetic_order": "none"}, "run_times": {"this_property": ["Our DFT code, r²SCAN single point with Bader charges (10 atoms, 384 k-points): 46 s on 4 vCPUs (AMD EPYC)."]}}